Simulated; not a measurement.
{"formula": "InAsS3", "space_group": "Pnma", "property": "point defect", "of": {"defect": "Ge on As's site"}, "method": {"name": "r²SCAN+rVV10 supercell at one k-point, searched from several starting structures in PBEsol, corrected for its size, and set against HSE06's band edges", "program": "VASP 6.6.1, with our DFT code for the band edges and the permittivity, and pydefect 0.10.1 for the correction"}, "notes": ["Charges from +1 to −1 were calculated, in a supercell of 60 atoms whose images lie 9.5 Å apart. There, at one mean-value k-point, away from Γ, VASP relaxed nine defect structures with PBEsol, and then, with r²SCAN+rVV10, the best at each charge that the defect held. A relaxation stops, often at its first step in the second functional, once it is predicted to gain under 4 meV more in the first or 8 meV in the second, and that gain is counted. One that runs out of steps may have up to 50 meV left. The size correction (after Kumagai and Oba) uses a static permittivity of 12 to 30 by axis.", "Only the nearest neighbours are listed, so longer bonds may be left out.", "The remaining notes are on the crystal's structure and ground state.", "The gap in r²SCAN+rVV10 is typically 20 to 30% too narrow, by our tests."], "caution": "Some of these results are doubtful; see the notes after them.", "structure": {"cell": {"a": 9.501, "b": 3.68, "c": 13.216}, "sites": [["In", "4c", 0.1467, 0.25, 0.0414], ["As", "4c", 0.0479, 0.25, 0.634], ["S", "4c", 0.0011, 0.25, 0.8794], ["S", "4c", 0.1583, 0.25, 0.4807], ["S", "4c", 0.3162, 0.25, 0.2001]], "relaxed_in": "r²SCAN+rVV10", "starting_structure": "a guess, made by putting other elements into another crystal's structure, and relaxing or resizing it with learned potentials"}, "values": {"host_band_gap_eV": 1.66, "stable_charges": [1, -1], "further_charges_may_be_stable": true, "transition_levels": [{"charges": "+1/-1", "above_valence_band_eV": 0.73, "below_conduction_band_eV": 0.92}], "formation_energy_with_fermi_level_at_valence_band_top_eV": {"+1": 0.2, "0": 0.97, "-1": 1.67}, "formation_energy_with_fermi_level_in_mid_gap_eV": 0.84, "growth_for_these_energies": {"favours_the_defect": "most", "chemical_potentials_from_elements_at_0_K_eV": {"Ge": -0.78, "As": -0.12}, "in_equilibrium_with": ["the phases into which the crystal would decompose, in its place", "solid As₂S₃ from the Materials Project", "solid As₄S₄ from the Materials Project", "solid GeS₂ from the Materials Project"]}, "capture_of_a_carrier": {"charge_before": 0, "captures": "electron", "zero_phonon_line_eV": 0.96, "relaxation_energy_eV": 0.54, "mean_phonon_energy_meV": 27, "huang_rhys_factor": 20.3, "classical_barrier_to_nonradiative_capture_eV": 0.08, "emission_peak_if_radiative_eV": 0.41, "emission_width_at_300_K_eV": 0.41}}, "ground_state": {"method": "r²SCAN+rVV10", "program": "our DFT code", "energy_above_hull_meV_per_atom": 43, "magnetic_order": "none"}, "notes_on_the_results": {"notes": ["Aligned by the mean electrostatic potential, HSE06's valence-band top lies 0.32 eV below r²SCAN+rVV10's, and its conduction-band bottom 0.24 eV above r²SCAN+rVV10's, whose gap is 1.10 eV with the supercell's settings. Unless it is said below, a deep level stays put while those edges move, so its depth changes by that edge's shift.", "The level (+1/−1) takes more than one electron at once, but there the charge 0 lies 0.03 eV higher, so near that a negative U isn't shown.", "At a charge of −1, it has 3 S at 2.42 to 2.61 Å, where As had 3 S at 2.28 to 2.41 Å. At a charge of +1, it has 5 S at 2.22 to 2.53 Å, where As had 3 S at 2.28 to 2.41 Å, and lies 0.8 Å off the site.", "These energies put the crystal 43 meV per atom above its competing phases of other formulas, so it is taken as level with them, which narrows the chemical potentials' range or fixes them.", "At a charge of 0 the defect can capture an electron from the conduction-band bottom, which frees 0.96 eV. The atoms then move, by 5.7 amu^½ Å in mass-weighted distance, and give 0.54 eV to phonons, so the emission peaks at 0.41 eV. Of that relaxation, 0.12 eV is the correction for the cell's size, mostly for the ions' polarisation beyond it. The motion and its forces are only those within the cell. By the forces that set off that motion, the phonons' mean energy is 27 meV, and so the Huang–Rhys factor is 20. That makes the band 0.28 eV wide at half its height in the cold, and 0.41 eV at 300 K. The two states' parabolas cross 0.08 eV up, which is the classical barrier to capture without light. Any error in HSE06's gap passes into these energies. This capture is at the level (0/−1), 0.70 eV above the valence-band top and 0.96 eV below the conduction-band bottom. That isn't among the levels above, since the state at a charge of 0 misses being stable by 0.03 eV where it comes nearest. In that state, with one unpaired electron and 60% of the atoms' spin on one Ge and two S, it has 3 S at 2.29 to 2.48 Å, where As had 3 S at 2.28 to 2.41 Å, and lies 0.3 Å off the site. Stiff modes rule the phonons' mean energy, so the Huang–Rhys factor is a lower bound. In our tests in GaN, this method's emission peaks were 0.15 to 0.9 eV too low.", "The remaining notes are on the crystal's structure and ground state.", "An estimate puts this formula's other structure higher. It rests on a stored DFT result in our DFT code's r²SCAN, shifted by a fit to the scale of our DFT code's r²SCAN+rVV10. Only the shift depends on a structure that a learned potential relaxed."], "on_the_method": {"known_error": "Twenty donors' levels were 0.15 eV from measured ones on average, but the seven deeper than 0.1 eV were 0.4 off and the worst 1.4; formation energies were 0.5 eV off for Schottky and Frenkel pairs, nearly all in halides, and a like calculation of neutral oxygen vacancies was 0.8 eV off."}}, "run_times": {"this_property": ["Our DFT code, r²SCAN single point, 2 runs (20 atoms): 17 s (20 k-points) and 25 s (84 k-points) on 4 vCPUs (AMD EPYC).", "Our DFT code, r²SCAN single point with band energies (20 atoms, 20 k-points, bands at 68 k-points): 10 s on 16 vCPUs (AMD EPYC).", "Our DFT code, r²SCAN single point with band energies, 3 runs (20 atoms, 20 k-points): from 14 s (bands at 7 k-points) to 28 s (bands at 18 k-points) on 4 vCPUs (AMD EPYC), summing to 58 s.", "Our DFT code, HSE06 single point with band energies (20 atoms, 32 k-points, bands at 3 k-points): 3.2 min on 32 vCPUs (Intel Xeon).", "Our DFT code, r²SCAN single point with band energies (20 atoms, 48 k-points, bands at 4 k-points): 23 s on 4 vCPUs (Intel Xeon).", "Our DFT code, r²SCAN DFPT Γ-point phonons, permittivity and Born charges with their ground state (20 atoms, 60 k-points, further k-points of its own for the field's response): 4.6 min on 16 vCPUs (Intel Xeon).", "pydefect, finite-size charge corrections, 14 runs: 2 to 4 s each on 4 vCPUs (AMD EPYC), summing to 39 s.", "Its runs, timed or not, include those on the perfect crystal, and any on an element, but not those behind its hull of competing phases."]}}